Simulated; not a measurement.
{"formula": "C6H8MnO4", "space_group": "C2/c", "property": "lattice thermal conductivity", "of": {"temperature_K": 300}, "method": {"name": "the phonons' Boltzmann equation with three-phonon, four-phonon and isotope scattering but none by spins, and wave-like tunnelling between branches, on forces from r²SCAN+rVV10", "program": "The DFT code, phono3py 4.13 and FourPhonon 1.3, with our own scripts for the force constants", "known_error": "In our tests near 300 K, some in PBEsol, crystals that were too anharmonic for this method or had imaginary modes came out at 0.3 to 4 times the measured value."}, "notes": ["The forces are those of the antiferromagnetic state that was calculated, at 0 K. Heat that the spins carry is left out, and so is their scattering of phonons. That scattering would lower the lattice's part, above all where the spins are disordered. In our test at 300 K, MnF₂, MnO and MnTe, and NiO and Fe₂O₃ with a U, came out at 0.7 to 1.4 times their measured conductivities, but Cr₂O₃ at 3.4 times.", "An element's sites are numbered in the order in which the structure lists them.", "Wavevectors q are in the reciprocal axes of the conventional cell.", "The remaining notes are on the crystal's structure and ground state.", "Without a U, the gap in r²SCAN+rVV10 of a compound with moments on an open d shell can be several times too narrow.", "r²SCAN+rVV10 can choose the wrong magnetic order, or give one to a crystal that really has none."], "caution": "Some of these results are doubtful; see the notes after them.", "values": {"conductivity_W_per_m_K": null}, "structure": {"cell": {"a": 13.629, "b": 11.492, "c": 4.813, "beta": 108.81}, "sites": [["Mn", "4e", 0, 0.0762, 0.25], ["H", "8f", 0.0836, 0.3465, 0.1452], ["H", "8f", 0.1204, 0.3968, 0.8443], ["H", "8f", 0.2029, 0.4196, 0.2097], ["H", "8f", 0.2296, 0.2041, 0.2738], ["C", "8f", 0.1271, 0.1589, 0.8539], ["C", "8f", 0.149, 0.3585, 0.0635], ["C", "8f", 0.2032, 0.2425, 0.0546], ["O", "8f", 0.0987, 0.0708, 0.9711], ["O", "8f", 0.0957, 0.1801, 0.5837]], "relaxed_in": "r²SCAN+rVV10", "starting_structure": "a measured one from the Crystallography Open Database"}, "ground_state": {"method": "r²SCAN+rVV10", "program": "dft", "energy_above_hull_meV_per_atom": 103, "magnetic_order": "antiferromagnetic"}, "notes_on_the_results": {"notes": ["The conductivity isn't settled, since the calculation gives its phonons a mean width of 24.8% of their frequencies, counting none as over 100%, which is too wide for the method, whose limit is 8%. That width may be the method's error, since the crystal has stiff bonds, with phonons up to 3101 cm⁻¹, and where such bonds swing, as in a molecular ion, this method can overstate four-phonon scattering. Without four-phonon scattering, whose calculated rates are unsure once they are so high, the mean width would be 2.6%. The fitted force constants give no imaginary phonon.", "The solution itself came to 2.02 W/(m K), as a mean over directions. That and the figures below may be far off, and count as no values. In our tests, crystals that were too anharmonic mostly came out at 0.4 to 0.9 times their measured conductivities, but CuI at 4 times. The force constants were fitted to the forces in 70 randomly displaced supercells, with Born charges found by perturbation theory with PBEsol+U, on the crystal as relaxed in that, with a U of 3.9 eV on Mn.", "By direction, the solution came to 1.79 W/(m K) along a, 1.34 along b and 2.71 along c, and its principal values are 1.34, 1.76 and 2.96. The lowest lies along b.", "The heat capacity is 1.80 MJ/(m³ K). In displacements as large as classical thermal motion's, the cubic forces are 13% of the harmonic ones. The strongest bonds set that figure, which says little of a loosely held atom. Over all the modes, most of which carry little heat, the phonons' widths are on average 24.8% of their frequencies, and would be 2.6% without four-phonon scattering. Four-phonon collisions make 56% of the scattering of those that carry the heat.", "Half of the heat is carried by phonons below 50 cm⁻¹, and nine tenths below 183, in a spectrum that reaches 3101 and whose widest gap runs from 1609 to 3015. Half is carried by free paths of over 4.8 nm, in modes that hold 0.78% of the heat capacity. Half is carried by phonons that are faster than 2.2 km/s, and half by those that live longer than 1.9 ps. These medians follow whichever modes still carry the heat, so more scattering can raise them. Those figures are of the mean over directions. In the worst one, half of the heat is carried by modes that hold 0.31% of the heat capacity, and the carriers' velocities have a median component that way of 1.1 km/s, and their lifetimes a median of 1.7 ps. In the best, those are 0.41%, 2.1 km/s and 2.1 ps.", "By frequency, in steps of 50 cm⁻¹ from zero, the shares of the heat are 50, 30, 8, 4, 2, 1 and 1%, with 4% above 350. By branch, counted from the lowest at each wavevector, the first 6 carry 18, 30, 22, 3, 1 and 3%, and the other 108 together 23%.", "These are the 8 modes with the largest shares of the heat on this mesh of 126 wavevectors, each with its number of equivalent wavevectors, its frequency, speed and lifetime, and their joint share: branch 3 at q = (1/3, 0, 0), ×2, 46 cm⁻¹, 4.5 km/s, 4.2 ps, 7.6%; branch 3 at q = (0, 0, 1/7), ×2, 53 cm⁻¹, 4.1 km/s, 3.2 ps, 5.9%; branch 2 at q = (0, 0, 1/7), ×2, 31 cm⁻¹, 3.0 km/s, 5.4 ps, 5.4%; branch 2 at q = (1/3, 1/3, 0), ×4, 31 cm⁻¹, 2.1 km/s, 4.9 ps, 3.7%; branch 1 at q = (1/3, 0, 0), ×2, 21 cm⁻¹, 2.4 km/s, 7.0 ps, 3.5%; branch 2 at q = (1/3, 0, 0), ×2, 29 cm⁻¹, 3.2 km/s, 3.8 ps, 3.5%; branch 2 at q = (0, 1/3, 0), ×2, 30 cm⁻¹, 2.2 km/s, 4.8 ps, 2.6%; branch 3 at q = (1/3, 0, −1/7), ×2, 52 cm⁻¹, 4.5 km/s, 1.1 ps, 2.3%. The modes nearest Γ also stand for the longer waves that the mesh misses, so their shares, and those of the lowest frequencies, depend on the mesh. The four-phonon rates are sampled at random, so the lifetime and share of a mode that is scattered mostly that way can be far off.", "It would be 41% higher without four-phonon scattering, the same with one isotope of each element, and the same by relaxation times. Tunnelling between modes gives 84% of it, or 1.7 W/(m K), which is left out of the shares of the heat above. Our own correction for the longest sound waves, which phono3py's mesh samples poorly, gives 3% of the conductivity. In grains of 100 nm, whose walls scatter every phonon, it is 1.99 W/(m K), or 99% as much. That includes 1.7 W/(m K) of tunnelling, which was calculated again with the walls' scattering added to the modes' widths. Of the heat in those grains, tunnelling aside, half is carried below 51 cm⁻¹ and nine tenths below 189, and the lowest three branches carry 68%. With tunnelling, the conductivity within such a grain is 1.76 W/(m K) along a, 1.33 along b and 2.69 along c. Tunnelling isn't calculated again for the mean values without four-phonon scattering and with one isotope of each element, but is held at 1.7 W/(m K).", "By the fitted force constants, the lowest optical mode at Γ is 67 cm⁻¹, with 57% of its kinetic energy on C (42% on C2), 25% on O (17% on O2) and 18% on H; and the lowest mode of the waves that double the cell, at the zone-boundary point q = (1, 0, 0), is 17 cm⁻¹, with 58% of its kinetic energy on C (23% on C2 and 21% on C3) and 30% on O (21% on O2). Under 40 cm⁻¹ the fit can be off by tens of cm⁻¹, and can hide a weak instability. A mode can be low because its atoms are heavy, so these shares needn't show which atom is held most loosely.", "At 300 K its phonons are strongly damped. Heat then also shifts their frequencies, which is left out, and can change the value by a third or more. The widths and the four-phonon share may be too high, and the conductivity too low, since the crystal has stiff bonds, with phonons up to 3101 cm⁻¹, and where such bonds swing, as in a molecular ion, this method can overstate four-phonon scattering. Hydrogen's zero-point motion is large, and its effect on the force constants is left out. In our test, r²SCAN gave LiH 1.5 times its measured conductivity, and NaH 3 times a pressed pellet's.", "In its harmonic spectrum, by frozen waves, a mode at Γ or on the zone's boundary is too soft, beside the calculation's noise, to be sure of its frequency or that it's real."]}, "run_times": {"this_property": ["Drawing of randomly displaced supercells: 5 s on 4 vCPUs (AMD EPYC).", "r²SCAN+rVV10 single point, 74 runs (spin-polarised): from 10 s (114 atoms, 3 k-points) to 56 s (190 atoms, 4 k-points) on 16 vCPUs (AMD EPYC), summing to 31 min.", "PBEsol+U single point (38 atoms, 24 k-points, spin-polarised): 25 s on 4 vCPUs (AMD EPYC).", "PBEsol+U single point (38 atoms, 96 k-points, spin-polarised): 23 s on 16 vCPUs (AMD EPYC).", "PBEsol+U relaxation (38 atoms, 24 k-points, spin-polarised, 10 steps): 25 s on 16 vCPUs (AMD EPYC).", "PBEsol+U single point with band energies, 3 runs (38 atoms, 96 k-points, spin-polarised): from 30 s (bands at 29 k-points) to 44 s (bands at 76 k-points) on 16 vCPUs (AMD EPYC), summing to 1.8 min.", "PBEsol+U DFPT permittivity and Born charges with their ground state (38 atoms, 24 k-points, further k-points of its own for the field's response, spin-polarised): 36 s on 16 vCPUs (AMD EPYC).", "phono3py and FourPhonon, phonon Boltzmann transport with three-phonon scattering and randomly sampled four-phonon processes, after a fit of force constants to given forces (38 atoms, 126 three-phonon q-points): 12 min on 16 vCPUs (AMD EPYC).", "Together these used 13 vCPU-hours."]}}